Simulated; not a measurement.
{"formula": "EuSe", "space_group": "Fm-3m", "property": "relaxed structure and ground state", "method": {"name": "r²SCAN", "program": "ABINIT 10.8.3", "in_general": "The crystal is relaxed with density functional theory in ABINIT, a plane-wave PAW code, using r²SCAN, a meta-GGA functional, with spin. DFT starts from a learned potential's guess (PET-MAD or PET-OMat) where that lies near the starting structure, and from the starting structure too where the guess goes far. A few collinear magnetic orders are tried wherever a moment survives, and the relaxation keeps the starting symmetry unless such an order lowers it. All this is at 0 K, for perfectly ordered crystals, without zero-point energy, spin–orbit coupling, a Hubbard U or long-range dispersion forces. ABINIT's PAW files are the JTH set, which was made with PBE.", "caveats": ["r²SCAN can make the volume of a compound of divalent Eu 5% too small. It also binds trivalent Eu too weakly, by about 0.6 eV for each Eu atom beyond its usual error, in our test against measurement.", "The ground state's runs didn't search the filling of the open d or f shell, so a state of lower energy, perhaps with a gap, may have been missed."]}, "notes": ["r²SCAN can make the volume of a compound of divalent Eu 5% too small. It also binds trivalent Eu too weakly, by about 0.6 eV for each Eu atom beyond its usual error, in our test against measurement."], "values": {"volume_Å3_per_atom": 28.27, "density_g_per_cm3": 6.78, "band_gap_eV": 0.0, "magnetic_order": "ferromagnetic", "net_spin_moment_μB_per_formula_unit": 6.99, "largest_atomic_spin_moment_μB": 6.79}, "structure": {"cell": {"a": 6.092}, "sites": [["Eu", "4a", 0, 0, 0], ["Se", "4b", 0.5, 0.5, 0.5]], "relaxed_in": "r²SCAN", "starting_structure": "a measured one from the Crystallography Open Database", "before_relaxation": {"space_group": "Fm-3m", "cell": {"a": 6.191}, "sites": [["Eu", "4a", 0, 0, 0], ["Se", "4b", 0.5, 0.5, 0.5]]}}, "measured": ["Measured at an unlisted temperature: a = 6.191 Å (Wyckoff, Crystal Structures, volume 1, 1963; COD 9008634). The relaxed volume is 4.7% smaller."], "notes_on_the_results": {"notes": ["Relaxed EuSe: space group Fm-3m, 2 atoms in the primitive cell, 28.27 Å³ per atom, 6.78 g/cm³", "Neighbours: Eu has 6 Se at 3.05 Å [EuSe₆ octahedron]. Se has 6 Eu at 3.05 Å.", "Magnetism: ferromagnetic, with a net moment of 6.99 μB per formula unit (μ₀M = 1.442 T). The pairs that Se bridges at over 140° are Eu–Se–Eu at 6.09 Å (180°). The moments within atomic spheres, whose radii are about 0.4 of each atom's shortest bond and so grow with it, are Eu 6.79, Se −0.07 μB.", "This is the lowest state found from five collinear starts. On the structure relaxed from parallel spins, rougher runs with fewer k-points give the states these energies in meV per Eu, by the share of Eu–Eu pairs that are opposed: parallel, 0; 1/4 at 4.31 Å and half at 6.09 Å, +13.9; 2/3 at 4.31 Å and none at 6.09 Å, +28; half at 4.31 Å and all at 6.09 Å, +32. With each relaxed and with the full k-points, the best other state of short period lies 29 meV per Eu higher. An order that turns over less often, as with two layers up and two down, or unevenly, as with one spin in four, lies closer to parallel spins, at +14.1 meV per Eu with the full k-points, but isn't counted as the best other state. The list leaves out further states, from +37 up.", "Band gap (r²SCAN): none, as the valence and conduction bands overlap, by at least 0.21 eV. The density of states at the Fermi level, averaged over about 0.1 eV, is 0.41 per eV per atom. Its spin polarisation is 86%, in favour of the majority spin. It isn't a half-metal: the minority spin has a gap of 2.47 eV, but the Fermi level lies 0.11 eV above it. But r²SCAN puts europium's filled 4f states too high, which often closes a gap, and makes what is said of the two spins unreliable. The electrons here nearly fill whole bands, so the real crystal may well be a semiconductor."], "on_the_method": {"caveats": ["The density of states at the Fermi level, averaged over about 0.1 eV, is 0.41 per eV per atom. Its spin polarisation is 86%, in favour of the majority spin. It isn't a half-metal: the minority spin has a gap of 2.47 eV, but the Fermi level lies 0.11 eV above it. But r²SCAN puts europium's filled 4f states too high, which often closes a gap, and makes what is said of the two spins unreliable."]}}, "run_times": {"this_calculation": ["ABINIT, r²SCAN single point, 8 runs (spin-polarised): from 70 s (2 atoms, 5×5×5 k-mesh, light settings) to 3.4 h (8 atoms, 1,024 k-points) on 16 vCPUs, summing to 4.4 h.", "The learned potential PET-OMat, finite-difference Hessian to precondition DFT's relaxation, 4 runs: from 11 s (2 atoms) to 16 s (4 atoms) on 4 vCPUs (Intel Xeon), summing to 52 s.", "ABINIT, r²SCAN relaxation, 4 runs (spin-polarised, 3 steps): from 6.4 min (2 atoms, 1,024 k-points) to 37 min (4 atoms, 972 k-points) on 16 vCPUs, summing to 75 min.", "ABINIT, r²SCAN single point with band energies (2 atoms, 16×16×16 k-mesh, bands at 77 k-points, spin-polarised): 8.3 min on 16 vCPUs (AMD EPYC).", "Together these used 93 vCPU-hours."]}}